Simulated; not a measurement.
{"formula": "Al2GeO4F2", "space_group": "Pnma", "property": "point defect", "of": {"defect": "Ga on Ge's site"}, "method": {"name": "DD-RSH-CAM supercell at one k-point, with the atoms held where r²SCAN left them after a search in PBEsol, and corrected for its size", "program": "VASP 6.6.1, with our DFT code for the band gap and the permittivities, and pydefect 0.10.1 for the correction", "known_error": "Four deep acceptors' levels were 0.4 to 1.2 eV deeper than measured."}, "notes": ["Charges from +1 to −1 were calculated, in a supercell of 72 atoms whose images lie 9.5 Å apart. There, at one mean-value k-point, away from Γ, VASP relaxed eight defect structures with PBEsol, and then, with r²SCAN, the best at each charge that the defect held. A relaxation stops, often at its first step in the second functional, once it is predicted to gain under 4 meV more in the first or 8 meV in the second, and that gain is counted. One that runs out of steps may have up to 50 meV left. The size correction (after Kumagai and Oba) uses a static permittivity of 6.6 to 7.0 by axis.", "No charge more negative than −1 was calculated, so any level at which this Ga takes electrons into its own s shell is missing. Only the nearest neighbours are listed, so longer bonds may be left out.", "In our tests on nine oxides of Zn, Cd or main-group metals, DD-RSH-CAM's gap was always wider than the measured one, by 0.7 eV on average. So this gap may be too wide, and levels may lie nearer one edge or both than is given.", "The remaining notes are on the crystal's structure and ground state.", "The gap in r²SCAN is typically 20 to 30% too narrow, by our tests."], "caution": "Some of these results are doubtful; see the notes after them.", "values": {"host_band_gap_eV": 9.13, "stable_charges": [0, -1], "further_charges_may_be_stable": true, "transition_levels": [{"charges": "0/-1", "above_valence_band_eV": 3.34, "below_conduction_band_eV": 5.79}]}, "structure": {"cell": {"a": 8.988, "b": 8.529, "c": 4.758}, "sites": [["Al", "8d", 0.131, 0.082, 0.093], ["Ge", "4c", 0.4399, 0.25, 0.9003], ["O", "4c", 0.0345, 0.25, 0.2786], ["O", "4c", 0.2462, 0.25, 0.9563], ["O", "8d", 0.0088, 0.5838, 0.2063], ["F", "8d", 0.249, 0.5534, 0.8959]], "relaxed_in": "r²SCAN", "starting_structure": "a measured one from the Crystallography Open Database"}, "ground_state": {"method": "r²SCAN", "program": "our DFT code", "energy_above_hull_meV_per_atom": 0, "magnetic_order": "none"}, "notes_on_the_results": {"notes": ["VASP then ran DD-RSH-CAM on three of the defect's structures and on the perfect cell, with the atoms held. Those are the states that were stable in r²SCAN or might become so, and the hybrid hasn't tested any other charge. The valence-band top is the perfect cell's highest level, moved by r²SCAN's step from its k-point to the true top, and the gap of 9.1 eV is DD-RSH-CAM's by our DFT code. DD-RSH-CAM's share of exact exchange falls from 100% at short range to 36% at long range, which is the inverse of the crystal's electronic permittivity, and is half way between at 0.3 Å.", "As the Fermi level rises through the gap, the defect's charge goes from 0 to −1. (0/−1) lies 3.34 eV above the valence-band top and 5.79 eV below the conduction-band bottom. No positive state was found to be stable in the gap (but no starting structure put a second hole into the first one's distortion).", "Counting from the valence-band top, the study from r²SCAN's energies, in HSE06's gap of 6.5 eV, has (0/−1) at 2.32 eV. That puts (0/−1) 4.15 eV below HSE06's conduction-band bottom. That study's energy at a charge of 0 isn't plain r²SCAN's, whose self-interaction tends to spread a carrier. The trapped hole's energy is taken from its orbital, as calculated in the same structure without that carrier.", "At a charge of −1, it has 4 O at 1.84 Å, where Ge had 4 O at 1.75 Å. At a charge of 0, with one unpaired electron and 89% of the atoms' spin on one O, it has 4 O at 1.79 to 1.97 Å, where Ge had 4 O at 1.75 Å.", "At a charge of 0, DD-RSH-CAM leaves a force of 0.7 eV/Å, net of any in the perfect cell, on an atom, so that state might gain up to some tenths of an eV by relaxing. With self-interaction taken out, the study in r²SCAN traps a hole 2.32 eV from the valence-band top, at a charge of 0. Methods can differ by half an eV or more on such a carrier, even on one structure."]}, "run_times": {"this_property": ["Our DFT code, r²SCAN DFPT permittivity and Born charges with their ground state (36 atoms, 24 k-points, further k-points of its own for the field's response): 22 s on 16 vCPUs (AMD EPYC).", "Our DFT code, RPA@r²SCAN dielectric matrix at one q-point with its ground state (36 atoms, 2 k-points, 1,521 empty bands, 150 eV screening cutoff): 56 s on 16 vCPUs (AMD EPYC).", "Our DFT code, DD-RSH-CAM single point (36 atoms, 16 k-points): 56 s on 16 vCPUs (AMD EPYC).", "Our DFT code, r²SCAN single point (36 atoms, 24 k-points): 13 s on 4 vCPUs (AMD EPYC).", "Our DFT code, HSE06 single point (36 atoms, 16 k-points): 64 s on 16 vCPUs (AMD EPYC).", "Our DFT code, r²SCAN single point with band energies (36 atoms, 54 k-points, bands at 4 k-points): 11 s on 16 vCPUs (AMD EPYC).", "Our DFT code, r²SCAN DFPT Γ-point phonons, permittivity and Born charges with their ground state (36 atoms, 24 k-points, further k-points of its own for the field's response): 81 s on 16 vCPUs (AMD EPYC).", "pydefect, finite-size charge corrections, 14 runs: 2 to 3 s each on 4 vCPUs (AMD EPYC), summing to 30 s.", "Its runs, timed or not, include those on the perfect crystal, and the semilocal search for the defect's structures."]}}